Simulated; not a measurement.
{"formula": "Cs4SrSn3Br12", "space_group": "Im-3m", "property": "spin–orbit splittings at the band edges", "method": {"name": "r²SCAN with spin–orbit coupling", "program": "dft", "known_error": "In our tests on 11 semiconductors with no atom heavier than tellurium, r²SCAN's split-off energies were typically 5% under the measured ones (in Carrier and Wei, arXiv:cond-mat/0403409), while its gaps are usually too narrow, and its spin splittings have had only one test against measurement (Sakano et al., arXiv:1205.3005)."}, "notes": ["The bands, and so the gap, were made self-consistent with spin–orbit coupling, with no atom moved.", "The crystal has an inversion, which with time reversal keeps every level twofold, so no band's spins are split.", "The remaining notes are on the crystal's structure and ground state.", "The gap of a halide in r²SCAN+rVV10 is typically 25 to 35% too narrow, by our tests.", "With spin–orbit coupling a gap in r²SCAN+rVV10 is usually too narrow, so it needn't be nearer the real one than the gap without."], "structure": {"cell": {"a": 11.642}, "sites": [["Cs", "8c", 0.25, 0.25, 0.25], ["Sr", "2a", 0, 0, 0], ["Sn", "6b", 0, 0.5, 0.5], ["Br", "12d", 0.25, 0, 0.5], ["Br", "12e", 0.2524, 0, 0]], "relaxed_in": "r²SCAN+rVV10", "starting_structure": "a calculated one from the Alexandria database"}, "values": {"r²SCAN_gap_without_the_coupling_eV": 1.69, "r²SCAN_gap_with_the_coupling_eV": 1.42, "valence_top_at": "H", "conduction_bottom_at": "H", "valence_spin_splitting_meV": 0, "valence_spin_splitting_coefficient_α_eV_Å": 0, "conduction_split_off_energy_eV": 0.37, "conduction_spin_splitting_meV": 0, "conduction_spin_splitting_coefficient_α_eV_Å": 0}, "ground_state": {"method": "r²SCAN+rVV10", "program": "dft", "energy_above_hull_meV_per_atom": 28, "magnetic_order": "none"}, "notes_on_the_results": {"notes": ["Without the coupling, the conduction edge at H is a threefold level. With it, the edge there is twofold, counting spins, and a fourfold level lies 369 meV higher, which is the split-off energy.", "Without the coupling, the valence edge isn't a threefold level that lies clear of the other bands, so it gets no split-off energy."]}, "run_times": {"this_property": ["r²SCAN single point, 2 runs (20 atoms): 16 s (3×3×3 k-mesh) and 26 s (4×4×4 k-mesh) on 4 vCPUs (Intel Xeon).", "r²SCAN single point with band energies, 2 runs (20 atoms, 3×3×3 k-mesh): 18 s (bands at 2 k-points) and 26 s (bands at 8 k-points) on 4 vCPUs (Intel Xeon).", "r²SCAN+SOC single point with band energies (20 atoms, 3×3×3 k-mesh, with a search for the band edges over many further k-points): 23 s on 16 vCPUs (Intel Xeon).", "Together these used 12 vCPU-minutes."]}}